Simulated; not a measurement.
{"formula": "TlBSe4", "space_group": "C2/c", "property": "effective masses", "method": {"name": "r²SCAN+rVV10 without spin–orbit coupling or phonons, as the bare bands' conductivity masses, averaged over each edge's carriers at 300 K", "program": "The DFT code and BoltzTraP2 26.3.1", "known_error": "In our tests against HSE06 with spin–orbit coupling, r²SCAN's mean masses were 8% off for the electrons of 12 semiconductors and 13% off for the holes of nine, which were mostly too light."}, "notes": ["A carrier's mass is the harmonic mean over directions.", "The distance to the next band is the least at one k-point, among the states within 0.1 eV of the edge.", "Spin–orbit coupling on its heavy atoms can change the masses markedly.", "Coordinates of k are in the reciprocal axes of the conventional cell.", "The remaining notes are on the crystal's structure and ground state.", "The gap in r²SCAN+rVV10 is typically 20 to 30% too narrow, by our tests."], "values": {"electron_mass_mₑ": 0.63, "electron_masses_by_direction_mₑ": {"at 10° from the normal to the ab plane": 0.25, "at 10° from a": 1.8, "along b": 4.1}, "electron_mass_within_layers_mₑ": 0.45, "electron_density_of_states_mass_mₑ": 1.4, "effective_density_of_conduction_states_at_300_K_per_cm3": 4e+19, "conduction_bottom_at": "zone-boundary point k = (0, 1, 0)", "distance_to_the_next_conduction_band_eV": 0.53, "hole_mass_mₑ": 1.1, "hole_masses_by_direction_mₑ": {"at 14° from a": 0.55, "along b": 2.2, "at 14° from the normal to the ab plane": 2.6}, "hole_mass_within_layers_mₑ": 0.91, "hole_density_of_states_mass_mₑ": 2.5, "effective_density_of_valence_states_at_300_K_per_cm3": 1e+20, "valence_top_at": "near k = (0.42, 0, 0.07)", "distance_to_the_next_valence_band_eV": 0.27}, "structure": {"cell": {"a": 7.07, "b": 13.871, "c": 7.341, "beta": 119.54}, "sites": [["Tl", "4e", 0, 0.1534, 0.25], ["B", "4e", 0, 0.5428, 0.25], ["Se", "8f", 0.1219, 0.361, 0.9942], ["Se", "8f", 0.2392, 0.0354, 0.7107]], "relaxed_in": "r²SCAN+rVV10", "starting_structure": "a calculated one from the Alexandria database"}, "ground_state": {"method": "r²SCAN+rVV10", "program": "dft", "energy_above_hull_meV_per_atom": 18, "magnetic_order": "none"}, "run_times": {"this_property": ["r²SCAN+rVV10 single point with band energies, 6 runs (12 atoms, 36 k-points): from 12 s (bands at 64 k-points) to 31 s (bands at 320 k-points) on 16 vCPUs (Intel Xeon), summing to 2.1 min.", "r²SCAN+rVV10 single point with band energies (12 atoms, 36 k-points, bands at 1 k-point): 18 s on 4 vCPUs (Intel Xeon).", "BoltzTraP2, band interpolation and Boltzmann transport (12 atoms, 5 bands, 677 irreducible k-points): 31 s on 4 vCPUs (AMD EPYC).", "Together these used 37 vCPU-minutes."]}}